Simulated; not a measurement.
{"formula": "VP", "space_group": "Pnma", "property": "magnetic ground state among collinear orders", "method": {"name": "r²SCAN", "program": "dft", "known_error": "On metals of V to Ni other than oxides and halides in our tests, it told rightly whether a magnet has a net moment or is an antiferromagnet in 82 of 96, made strong magnets' net moments 14% too large on average, and gave moments to 13 of 22 that have no magnetic order. Its competing phases and elements may have used any of our builds. Put on one zero, their energies agreed within 0.13 meV per atom in nine of ten, but about one magnetic run in fifty ended in another state."}, "notes": ["The moments are spins alone, and a site's is that within a sphere whose radius is about 0.4 of its atom's shortest bond.", "Plain r²SCAN's moments in the antiferromagnetic metals that we tested were about right where the measured ones are large, but 1 to 2 μB too high where those are about 2 μB or less. Plain r²SCAN also gives moments, small or large, to many metals that have no magnetic order."], "caution": "Some of these results are doubtful; see the notes after them.", "structure": {"cell": {"a": 5.541, "b": 3.2, "c": 6.109}, "sites": [["V", "4c", 0.0053, 0.25, 0.1912], ["P", "4c", 0.1915, 0.25, 0.5691]], "relaxed_in": "r²SCAN", "starting_structure": "a calculated one from the Alexandria database"}, "values": {"magnetic_order": "antiferromagnetic", "kind_of_order_is_decided_in_this_method": true, "net_moment_μB_per_formula_unit": 0.0, "site_moments_μB": {"V": [0.72, -0.72]}, "list_of_orders": [{"order": "the ground state's order (spins opposed in all of the V–V pairs at 2.79 Å and all at 2.86 Å)", "energy_meV_per_magnetic_atom": -3.8}, {"order": "spins opposed in all of the V–V pairs at 2.79 Å and half at 2.86 Å (0.4 μB on V)", "energy_meV_per_magnetic_atom": -0.6}, {"order": "no moments", "energy_meV_per_magnetic_atom": 0}]}, "ground_state": {"method": "r²SCAN", "program": "dft", "energy_above_hull_meV_per_atom": 39}, "notes_on_the_results": {"notes": ["By their coarse meshes of k-points, the list's energies can be several meV off.", "The crystal lies 39 meV per atom above another structure of this formula, a measured one (COD 1539250) in space group P6_3/mmc.", "Spins are opposed in all of the V–V pairs at 2.83 Å and in all at 2.86 Å. The spins form alternating (101) layers, 1.6 to 2.5 Å apart. DFT often gives a metal weak moments that the real one lacks, so this one's may not be real.", "This is the lowest state found from 15 collinear starts. The list's distances and energies, per V, are from rougher runs with fewer k-points, on the structure relaxed from parallel spins. With the two compared states relaxed and with the full k-points, this state lies 7.5 meV per V below the state without moments."]}}